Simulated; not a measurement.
{"formula": "TaRh2Pt3", "space_group": "Fddd", "property": "optical response and colour of a metal", "method": {"name": "r²SCAN", "program": "dft", "known_error": "In our tests on 21 metals, its reflectance near 633 nm missed the measured one by 4 percentage points in the median, but by 19 to 28 in copper, TiN and AuAl₂, and in an earlier test by 38 in VN."}, "notes": ["The spectrum is that of independent particles, without local fields or spin–orbit coupling. The free electrons' damping isn't calculated, but taken as 0.1 eV. The transitions between bands are smeared by 0.1 eV, and their lifetimes, which would smooth peaks and dips, are left out.", "A reflectance is a flat surface's at normal incidence, and the colour is that of its mirror reflection in daylight. They and ε are means over polarisations. The film is free-standing and has that mean ε, and the sunlight is AM1.5G. The sphere is far smaller than the wavelength, and a value for a range is a mean over photon energy. The dip is the lowest clear local minimum from 390 to 750 nm, and its place is only rough.", "The lowest plasmon is taken as the first energy at which ε₁ rises through zero with an ε₂ under 2, or under 5 if that zero is sharp."], "structure": {"origin_choice": 2, "cell": {"a": 5.54, "b": 7.796, "c": 16.682}, "sites": [["Ta", "8a", 0.125, 0.125, 0.125], ["Rh", "16g", 0.125, 0.125, 0.46], ["Pt", "8b", 0.125, 0.125, 0.625], ["Pt", "16g", 0.125, 0.125, 0.2939]], "relaxed_in": "r²SCAN", "starting_structure": "a calculated one from the Alexandria database"}, "values": {"unscreened_plasma_energy_of_free_electrons_eV": 3.52, "least_unscreened_plasma_energy_over_polarisations_eV": 2.96, "polarisation_of_plasmon_and_onset": "along a", "lowest_plasmon_eV": null, "interband_onset_eV": null, "reflectance_percent": {"450 nm": 57, "550 nm": 61, "633 nm": 64, "650 nm": 65}, "permittivity_at_633_nm": {"ε1": -8.7, "ε2": 25}, "dip_in_reflectance": {"wavelength_nm": 460, "reflectance_percent": 57}, "interband_ε2": {"0.5 eV": 157, "0.75 eV": 118, "1 eV": 75, "1.25 eV": 54, "1.5 eV": 38, "2 eV": 25, "3 eV": 22, "5 eV": 8.9}, "plasmonic_quality_−ε1/ε2_at_633_nm": 0.34, "colour_CIELAB": {"L*": 82, "a*": 2, "b*": 3, "C*": 3}, "sunlight_absorbed_by_an_opaque_piece_percent": 31, "daylight_through_a_10_nm_film_percent": 17, "width_of_hyperbolic_range_eV": 0.0, "absorption_of_a_small_sphere_in_water_um2_per_um3": {"400 to 700 nm": 11, "700 to 1350 nm": 2.9}, "mean_interband_ε2_from_800_to_2500_nm": 84}, "ground_state": {"method": "r²SCAN", "program": "dft", "energy_above_hull_meV_per_atom": 67, "magnetic_order": "none"}, "notes_on_the_results": {"notes": ["The free electrons' plasma energy is 3.52 eV (4.3 along a, 3.1 along b and 3.0 along c). The plasmon is given for light polarised along a, where the crystal conducts best. That polarisation's ε₁ first rises through zero at 8.92 eV, but with an ε₂ of 3.4 that is too damped to count as a plasmon. With such a loss a zero counts only if its width is under a fifth of its energy, and this one's width is 4.01 eV. That polarisation has no plasmon up to 24 eV.", "For light polarised along a, the ε₂ of the transitions between bands is already over 1 at 0.3 eV, the lowest energy that is looked at, so no onset is given.", "At 633 nm, depending on the polarisation, it reflects 63% along a, 66% along b and 64% along c, a contrast of 3 points.", "The absorption of a small sphere of it in water has no strong, clear peak between 0.5 and 5 eV, but rises to 57 μm² per μm³ by 5 eV. The sphere's plasmon needs ε₁ near −3.5 and a small ε₂."]}, "run_times": {"this_property": ["r²SCAN single point with independent-particle optics (12 atoms, 324 k-points, 218 bands, k·p interpolation between the k-points): 7.7 min on 4 vCPUs (Intel Xeon)."]}}